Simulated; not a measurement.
{"formula": "Ba8Sr3", "space_group": "C2/m", "property": "plasma frequency and Fermi velocity", "method": {"name": "r²SCAN", "program": "The DFT code and BoltzTraP2 26.3.1", "known_error": "In our tests on 28 metals, its plasma frequencies missed the measured ones by 13% in the median and were mostly too high, most of all in the magnets Fe and FeSn, at 1.7 and 2.6 times the measured."}, "notes": ["BoltzTraP2 interpolated the bands from 4979 irreducible k-points. The sums over the Fermi surface are at 300 K, without spin–orbit coupling. The plasma frequency is Drude's, unscreened. All electrons are taken to have one mean free path λ, which isn't calculated. Correlations that make electrons heavier are left out."], "caution": "The crystal's structure or ground state is in some doubt; see the notes after the results.", "structure": {"cell": {"a": 15.415, "b": 6.938, "c": 13.294, "beta": 93.44}, "sites": [["Ba", "4i", 0.0894, 0, 0.6421], ["Ba", "4i", 0.1832, 0, 0.2688], ["Ba", "4i", 0.2739, 0, 0.9121], ["Ba", "4i", 0.3646, 0, 0.5466], ["Sr", "2a", 0, 0, 0], ["Sr", "4i", 0.4565, 0, 0.1766]], "relaxed_in": "r²SCAN", "starting_structure": "a calculated one from the Alexandria database"}, "values": {"plasma_frequency_eV": 0.93, "rms_fermi_velocity_1e5_m_per_s": 1.87, "resistivity_times_mean_free_path_1e-16_ohm_m2": 119, "lowest_plasma_frequency_eV": 0.83, "highest_plasma_frequency_eV": 1.0, "resistivity_times_mean_free_path_along_best_axis_1e-16_ohm_m2": 106, "resistivity_times_mean_free_path_along_worst_axis_1e-16_ohm_m2": 142}, "ground_state": {"method": "r²SCAN", "program": "dft", "energy_above_hull_meV_per_atom": 0, "magnetic_order": "none", "kind_of_order_is_decided_in_this_method": false}, "notes_on_the_results": {"notes": ["The plasma frequency is 1.00 eV along c, 0.96 along b and 0.83 normal to the bc plane, with a root mean square of 0.93. On their own k-mesh, these sums have 0.61 states per eV and atom at the Fermi level.", "The resistivity times λ is 106 × 10⁻¹⁶ Ω m² at 2° from c, 115 along b and 142 at 2° from the normal to the bc plane, with a harmonic mean of 119.", "The remaining notes are on the crystal's structure and ground state.", "The crystal's relaxation moved far from the starting structure.", "No moments are counted, by the atomic spheres and the net moment, but the run that gives the ground state's energy is spin-polarised, which the real crystal may not be. Its spin density's absolute value adds up to 0.60 μB per atom. Other results here may be for a state without spin. A rougher run with a net moment of 1 μB held in the primitive cell lay 13.3 meV per atom lower, so a state with moments probably lies lower.", "In its magnetic order, a distortion shifts atoms by up to 0.02 Å, which is averaged out in the structure that is given."]}, "run_times": {"this_property": ["r²SCAN single point with band energies, 38 runs (11 atoms): from 14 s (72 k-points, bands at 35 k-points) to 8.9 min (144 k-points, bands at 898 k-points, spin-polarised) on 16 vCPUs (AMD EPYC), summing to 2.3 h.", "BoltzTraP2, band interpolation and Boltzmann transport, 5 runs (11 atoms): from 4 s (20 bands, 35 irreducible k-points) to 17 s (22 bands, 1,796 irreducible k-points) on 4 vCPUs (AMD EPYC), summing to 35 s.", "BoltzTraP2, band interpolation and Boltzmann transport (11 atoms, 22 bands, 4,979 irreducible k-points): 64 s on 32 vCPUs (Intel Xeon).", "Together these used 38 vCPU-hours."]}}